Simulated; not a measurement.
{"formula": "MgZrN2", "space_group": "Pnma", "property": "elastic stiffness", "method": {"name": "r²SCAN, from the stresses under strains of about 1% with the atoms relaxed, at 0 K", "program": "dft", "known_error": "In our tests of r²SCAN on semiconductors and insulators without moments, the bulk modulus was typically 6% from the measured one (167 crystals), and the shear modulus 4%, mostly too high (57)."}, "notes": ["The constants are the independent ones, in Voigt's notation, with x along a and y in the plane of a and b.", "The first three moduli are a polycrystal's, as Hill's means of Reuss's and Voigt's bounds, and they give the sound speeds and the Debye temperature. The hydrostatic bulk modulus is a single crystal's, in the limit of zero pressure. The minimum conductivity is Cahill's estimate of what vibrations alone would carry in the same solid fully disordered, at high temperature, and isn't the crystal's.", "An elastically stable crystal can still have unstable vibrations.", "The remaining notes are on the crystal's structure and ground state.", "The gap in r²SCAN is typically 20 to 30% too narrow, by our tests."], "caution": "Some of these results are doubtful; see the notes after them.", "structure": {"cell": {"a": 6.426, "b": 4.468, "c": 7.4}, "sites": [["Mg", "4c", 0.0786, 0.25, 0.119], ["Zr", "4c", 0.0893, 0.25, 0.6308], ["N", "4c", 0.4172, 0.25, 0.6302], ["N", "4c", 0.4194, 0.25, 0.1154]], "relaxed_in": "r²SCAN", "starting_structure": "a calculated one from the Materials Project"}, "values": {"bulk_modulus_GPa": 160, "shear_modulus_GPa": 75.3, "young_modulus_GPa": 195, "poisson_ratio": 0.3, "elastically_stable": true, "elastic_constants_GPa": {"C11": 221, "C12": 96.6, "C13": 142, "C22": 350, "C23": 99.8, "C33": 207, "C44": 132, "C55": 36.1, "C66": 127}, "density_g_per_cm3": 4.49, "hydrostatic_bulk_modulus_GPa": 159, "bulk_modulus_bounds_GPa": [159, 162], "shear_modulus_bounds_GPa": [62.3, 88.4], "universal_anisotropy_index": 2.1, "bulk_over_shear_modulus": 2.12, "young_moduli_along_x_y_z_GPa": [121, 295, 111], "linear_compressibilities_along_x_y_z_per_TPa": [2.2, 1.51, 2.6], "longitudinal_sound_speed_km_per_s": 7.62, "transverse_sound_speed_km_per_s": 4.1, "mean_sound_speed_km_per_s": 4.57, "debye_temperature_K": 575, "minimum_lattice_thermal_conductivity_W_per_m_K": 1.6}, "ground_state": {"method": "r²SCAN", "program": "dft", "energy_above_hull_meV_per_atom": 41, "magnetic_order": "none"}, "notes_on_the_results": {"notes": ["The crystal is so anisotropic that its polycrystal's shear modulus, and what follows from that, is only a rough guide.", "The remaining notes are on the crystal's structure and ground state.", "The crystal lies 41 meV per atom above another structure of this formula, one from the Materials Project in space group I4_1/amd."]}, "run_times": {"this_property": ["r²SCAN relaxation in a fixed cell for the elastic constants, 6 runs (16 atoms, 90 k-points): from 11 s (4 steps) to 14 s (5 steps) on 16 vCPUs (AMD EPYC), summing to 75 s."]}}